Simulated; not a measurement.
{"formula": "C8H4IMnO3", "space_group": "P2_12_12_1", "property": "orbital make-up of the electronic states", "method": {"name": "r²SCAN+rVV10, with Löwdin's projections of the states", "program": "our DFT code", "known_error": "In our tests on 61 crystals, our DFT code and VASP agreed within 0.05 eV on a centre and 1 point on a share nine times in ten, but another choice of orbitals often changes a share by 10 to 60% of itself, and typically moves a centre by 0.1 eV, or by 0.3 for an early metal's d and 0.7 for a metal's p."}, "notes": ["Our DFT code projects the states on free atoms' orbitals, made orthogonal by Löwdin's method, and our own script averages over energy, so counts and shares are approximate.", "A shell's centre is the mean energy of the middle 80% of its filled states, over all its element's atoms, and its marks are the means around their 10% and 90% points. Its count includes its share of the bonds, so a formally empty shell has one too.", "What a shell has below the lowest energy that is counted, as in the 2s bands of N, O and F, is left out, so its count can be short.", "Energies are from the valence-band top, and states are counted down to −12 eV. A shell may have gaps between its marks, so its centre is a mean and needn't be a level. Weight in a distant band can pull a mark far out, and the centre too.", "The shares of the highest filled and the lowest empty state are means over any states that are degenerate with them. Those within 0.3 eV can differ, since a flatter band nearby can outweigh that state.", "The rest of the states lies in shells that aren't named, such as most elements' outer s, or in no orbital, as between the atoms. Most metals' empty p shells aren't projected on, so their neighbours' counts and shares take in part of that weight.", "These states are calculated without spin–orbit coupling, which would split I 5p.", "The remaining notes are on the crystal's structure and ground state.", "In a crystal of molecules, the gap in r²SCAN+rVV10 was typically 35 to 45% narrower than by G₀W₀ in our tests."], "structure": {"cell": {"a": 7.187, "b": 10.553, "c": 11.825}, "sites": [["Mn", "4a", 0.1852, 0.0196, 0.4462], ["H", "4a", 0.0821, 0.1543, 0.648], ["H", "4a", 0.0705, 0.6425, 0.2088], ["H", "4a", 0.0946, 0.2847, 0.4529], ["H", "4a", 0.0918, 0.4316, 0.8918], ["C", "4a", 0.0268, 0.1232, 0.5678], ["C", "4a", 0.033, 0.1924, 0.4651], ["C", "4a", 0.0531, 0.6174, 0.1211], ["C", "4a", 0.0632, 0.5049, 0.9528], ["C", "4a", 0.1127, 0.5031, 0.0693], ["C", "4a", 0.1393, 0.005, 0.0492], ["C", "4a", 0.158, 0.9135, 0.8486], ["C", "4a", 0.2202, 0.8674, 0.3866], ["O", "4a", 0.0266, 0.0178, 0.1178], ["O", "4a", 0.0581, 0.8683, 0.7833], ["O", "4a", 0.2425, 0.7696, 0.3451], ["I", "4a", 0.2433, 0.6435, 0.6482]], "relaxed_in": "r²SCAN+rVV10", "starting_structure": "a measured one from the Crystallography Open Database"}, "values": {"filled_shells": {"Mn 3d": {"electrons_per_atom": 5.9, "centre_eV": -1.39, "lower_mark_eV": -5.7, "upper_mark_eV": -0.1}, "H 1s": {"electrons_per_atom": 0.7, "centre_eV": -6.43, "lower_mark_eV": -9.2, "upper_mark_eV": -4.4}, "C 2p": {"electrons_per_atom": 2.6, "centre_eV": -5.01, "lower_mark_eV": -8.6, "upper_mark_eV": -1.4}, "O 2p": {"electrons_per_atom": 4.4, "centre_eV": -5.8, "lower_mark_eV": -8.5, "upper_mark_eV": -2.6}, "I 5p": {"electrons_per_atom": 4.9, "centre_eV": -1.49, "lower_mark_eV": -4.5, "upper_mark_eV": -0.6}}, "shares_within_0.3_eV_of_the_valence_band_top_percent": {"Mn 3d": 55, "C 2p": 23, "O 2p": 17, "I 5p": 3, "the rest": 2}, "shares_within_0.3_eV_of_the_conduction_band_bottom_percent": {"C 2p": 36, "Mn 3d": 31, "I 5p": 8, "O 2p": 6, "H 1s": 1, "the rest": 18}, "shares_of_the_highest_filled_state_percent": {"Mn 3d": 53, "C 2p": 26, "O 2p": 15, "I 5p": 3, "the rest": 3}, "shares_of_the_lowest_empty_state_percent": {"C 2p": 30, "Mn 3d": 27, "I 5p": 14, "O 2p": 4, "H 1s": 1, "the rest": 22}}, "ground_state": {"method": "r²SCAN+rVV10", "program": "our DFT code", "energy_above_hull_meV_per_atom": 371, "magnetic_order": "none"}, "run_times": {"this_property": ["Our DFT code, r²SCAN+rVV10 single point with density of states (68 atoms, 36 k-points, 240-point k-mesh for the density of states): 10 min on 16 vCPUs (Intel Xeon)."]}}